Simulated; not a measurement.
{"material": "amorphous In₆₅Zn₂₂Zr₁₃ oxide", "family": "amorphous oxide semiconductors", "design": {"base": "In", "second": "Zr", "second_percent": 13, "third": "Zn", "third_percent": 22, "fourth": null, "fourth_percent": 0}, "nominal_atomic_percent": {"In": 26.48, "O": 59.27, "Zn": 8.96, "Zr": 5.3}, "method": "One cell of this glass, which learned potentials quenched from the melt and DFT then relaxed. One cell's values scatter about the glass's. Springs kept the hot anions from pairing. So fast a quench leaves more disorder than a real glass has, and the composition may really crystallise or unmix. VASP then calculated the cells in r²SCAN+rVV10 at one k-point, without spin. A cell counts as relaxed if no force is over 0.15 eV/Å. A learned potential proposes how the ions follow a strain or a field, and directions in which it slides are pinned. That can leave one cell's modulus a fifth too high. The moduli are Voigt's averages, an upper bound. Neighbours are counted within 1.32 times the cation's usual distance to its three nearest anions, and their means are over the cations. The mean bond length averages each kind of bond's median. The formation energy is from the elements' crystals and molecules, whose runs had their own cutoff and k-meshes, with no correction. The electrons' responses are plain r²SCAN's. ε∞ is from our DFT code, by perturbation theory on a 3×3×3 mesh, with the cells as VASP had relaxed them. The ions' part of κ is VASP's, with Born charges from a finite field at one k-point. The spectrum is VASP's, of independent electrons on a 3×3×3 mesh, with the empty bands raised by HSE06's shift. Tauc's line is fitted where α is 30,000 to 200,000 per cm, and no gap is given where it ends well below the cells' lowest transitions. The index is at 633 nm, from our DFT code's ε∞, with that spectrum's dispersion.", "check_against_measurements": {"summary": "Against measurements on dense films and bulk glasses of oxides and oxynitrides, this method's mean error, and its root-mean-square error in a change, were: density 1% low and 5% (45 cases); Young's modulus 18% low and 21% (29 cases); index 1% high and 3% (34 cases); dielectric constant κ 3% low and 37% (76 cases); Tauc gap 13% low and 23% (31 cases, and 1 with no value). Over amorphous materials of all sorts, they were 1% high and 2% for 50 bond lengths, and 1% high and 13% for 53 coordination numbers. No formation energy or thermal conductivity was compared. Those cases had ε∞ from VASP's finite field at one k-point, so the index and κ with our DFT code's ε∞ haven't been compared with measurements.", "properties": {"density": {"bar": "met", "least_change_taken_as_resolved": "12%"}, "Young's modulus": {"bar": "missed, with an error in a change of 21% (23% among films), against a bar of 11% and 64% for predicting no change", "least_change_taken_as_resolved": "26%"}, "refractive index": {"bar": "missed, with an error in a change of 4.1% among films, against a bar of 3.5% and 19% for predicting no change", "least_change_taken_as_resolved": "7%"}, "dielectric constant κ": {"bar": "missed, with an error in a change of 37% (45% among films), against a bar of 15% and 90% for predicting no change", "least_change_taken_as_resolved": "57%"}, "mean bond length": {"bar": "missed, with an error in a change of 2.7% among films, against a bar of 2% and 22% for predicting no change", "least_change_taken_as_resolved": "4%"}, "mean coordination number": {"bar": "missed, with an error in a change of 13% (15% among films), against a bar of 10% and 69% for predicting no change", "least_change_taken_as_resolved": "17%"}}}, "atoms_in_the_cell": {"In": 26, "O": 58, "Zn": 9, "Zr": 5}, "density_g_per_cm3": 6.233, "youngs_modulus_gpa": 99.714, "mean_coordination": 5.35, "mean_bond_length_angstrom": 2.119, "formation_energy_ev_per_atom": -2.008, "static_dielectric_constant": 15.229, "refractive_index": 2.121, "bulk_modulus_gpa": 109.971, "shear_modulus_gpa": 36.962, "electronic_dielectric_constant": 4.284, "hse06_gap_between_levels_at_gamma_ev": 2.597, "failures": [], "structure_from_the_learned_potential": {"cubic_cell_side_angstrom": 10.995, "positions_angstrom": {"In": [[4.745, 8.998, 10.341], [2.608, 7.475, 5.183], [9.942, 5.397, 4.495], [6.924, 7.418, 4.033], [6.388, 0.628, 8.051], [7.533, 9.457, 0.958], [3.936, 3.133, 7.615], [4.821, 6.149, 8.095], [10.601, 4.194, 1.178], [1.233, 10.594, 4.476], [4.199, 1.369, 4.975], [10.137, 9.254, 9.354], [7.842, 6.391, 10.253], [5.474, 3.467, 10.933], [6.993, 8.633, 7.37], [10.552, 5.38, 8.569], [7.503, 5.377, 6.716], [7.28, 3.582, 3.315], [2.073, 7.712, 8.532], [5.224, 1.198, 2.059], [0.865, 2.736, 6.706], [1.968, 10.788, 7.626], [0.556, 1.869, 9.749], [2.637, 5.139, 10.414], [4.11, 9.545, 2.72], [5.492, 6.338, 1.524]], "O": [[3.535, 7.292, 6.978], [10.804, 8.906, 2.097], [6.161, 9.778, 8.94], [5.404, 10.946, 3.81], [8.428, 1.301, 7.759], [4.313, 4.279, 9.278], [4.033, 4.971, 1.038], [0.682, 6.612, 5.177], [2.804, 3.154, 5.826], [10.175, 5.888, 2.405], [6.471, 7.164, 5.998], [10.361, 9.633, 5.085], [9.933, 5.668, 10.625], [3.936, 2.191, 0.702], [5.123, 7.78, 3.033], [2.944, 9.713, 9.116], [9.086, 9.204, 7.464], [1.325, 8.878, 6.74], [6.361, 7.795, 0.272], [8.992, 8.194, 10.809], [9.297, 3.062, 2.497], [5.371, 4.649, 6.65], [3.807, 7.059, 9.732], [1.304, 3.39, 0.054], [0.108, 0.969, 5.982], [1.599, 3.695, 2.627], [7.74, 9.192, 3.073], [3.344, 9.066, 0.893], [10.553, 3.221, 8.286], [6.316, 5.468, 3.329], [8.667, 0.945, 4.61], [5.689, 10.451, 0.961], [3.223, 5.651, 4.147], [7.116, 10.413, 6.253], [1.495, 6.157, 0.926], [4.979, 1.527, 6.945], [0.038, 0.032, 8.693], [10.871, 7.493, 8.336], [5.29, 2.87, 3.948], [0.766, 8.515, 10.505], [3.208, 0.854, 2.953], [6.766, 2.472, 1.551], [2.141, 1.919, 8.266], [9.582, 5.94, 6.759], [8.188, 4.298, 5.032], [1.659, 5.489, 8.626], [6.788, 6.848, 8.5], [1.165, 0.613, 0.4], [8.974, 10.955, 0.753], [6.798, 5.028, 0.391], [2.752, 0.152, 5.763], [8.987, 7.32, 4.668], [9.638, 2.598, 10.748], [6.599, 2.204, 9.57], [8.163, 4.651, 8.647], [0.484, 0.924, 2.994], [2.424, 8.993, 3.831], [0.065, 3.651, 4.979]], "Zn": [[2.613, 5.466, 2.317], [10.701, 10.781, 1.576], [2.015, 9.939, 10.885], [10.192, 2.087, 3.998], [1.869, 4.268, 4.508], [8.529, 1.752, 1.168], [4.888, 4.706, 4.689], [9.603, 8.746, 3.517], [7.212, 10.708, 4.281]], "Zr": [[10.833, 7.293, 0.899], [10.492, 7.85, 6.314], [8.501, 2.794, 9.106], [9.301, 0.08, 6.337], [2.126, 1.997, 1.681]]}}, "structure_relaxed_by_dft": {"cubic_cell_side_angstrom": 10.972, "positions_angstrom": {"In": [[4.734, 8.979, 10.321], [2.62, 7.454, 5.161], [9.906, 5.384, 4.479], [6.9, 7.422, 4.033], [6.371, 0.624, 8.036], [7.51, 9.442, 0.945], [3.928, 3.132, 7.597], [4.814, 6.139, 8.082], [10.593, 4.196, 1.181], [1.232, 10.577, 4.467], [4.193, 1.369, 4.962], [10.123, 9.224, 9.336], [7.829, 6.375, 10.234], [5.458, 3.456, 10.914], [6.987, 8.615, 7.355], [10.529, 5.36, 8.55], [7.484, 5.353, 6.693], [7.262, 3.563, 3.311], [2.066, 7.699, 8.523], [5.212, 1.189, 2.05], [0.869, 2.738, 6.697], [1.971, 10.769, 7.604], [0.552, 1.862, 9.722], [2.635, 5.118, 10.379], [4.085, 9.524, 2.718], [5.486, 6.322, 1.531]], "O": [[3.519, 7.266, 6.964], [10.792, 8.91, 2.081], [6.157, 9.755, 8.931], [5.388, 10.915, 3.802], [8.423, 1.276, 7.778], [4.311, 4.268, 9.26], [4.033, 4.955, 1.033], [0.695, 6.579, 5.154], [2.8, 3.149, 5.805], [10.13, 5.902, 2.396], [6.451, 7.146, 5.992], [10.333, 9.611, 5.068], [9.916, 5.66, 10.603], [3.916, 2.182, 0.709], [5.088, 7.759, 3.049], [2.963, 9.706, 9.099], [9.076, 9.186, 7.448], [1.309, 8.864, 6.73], [6.344, 7.778, 0.28], [8.979, 8.178, 10.799], [9.274, 3.079, 2.496], [5.359, 4.638, 6.637], [3.794, 7.038, 9.718], [1.309, 3.378, 0.042], [0.136, 0.956, 5.987], [1.555, 3.699, 2.62], [7.724, 9.176, 3.053], [3.33, 9.023, 0.894], [10.521, 3.207, 8.266], [6.33, 5.463, 3.325], [8.644, 0.973, 4.621], [5.668, 10.432, 0.938], [3.227, 5.64, 4.129], [7.111, 10.394, 6.236], [1.479, 6.109, 0.916], [4.994, 1.548, 6.915], [0.042, 0.028, 8.68], [10.839, 7.464, 8.313], [5.274, 2.867, 3.923], [0.797, 8.47, 10.457], [3.178, 0.832, 2.95], [6.753, 2.464, 1.547], [2.151, 1.913, 8.253], [9.557, 5.926, 6.738], [8.176, 4.257, 5.03], [1.662, 5.45, 8.58], [6.77, 6.847, 8.498], [1.156, 0.611, 0.397], [8.944, 10.936, 0.723], [6.789, 5.012, 0.393], [2.779, 0.117, 5.747], [8.963, 7.312, 4.66], [9.626, 2.604, 10.739], [6.574, 2.198, 9.55], [8.133, 4.645, 8.625], [0.471, 0.938, 2.991], [2.395, 8.965, 3.813], [0.055, 3.652, 4.987]], "Zn": [[2.616, 5.442, 2.306], [10.661, 10.782, 1.571], [2.013, 9.924, 10.868], [10.167, 2.103, 3.997], [1.847, 4.294, 4.513], [8.513, 1.755, 1.171], [4.889, 4.705, 4.676], [9.586, 8.725, 3.496], [7.201, 10.7, 4.266]], "Zr": [[10.814, 7.283, 0.903], [10.472, 7.825, 6.288], [8.482, 2.791, 9.099], [9.286, 0.081, 6.335], [2.102, 1.997, 1.68]]}}, "run_times": ["r²SCAN response to a field in our DFT code, 4 runs (98 to 99 atoms): 30 to 35 s each on one H100."]}